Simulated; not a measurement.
{"formula": "HfZrMnCo", "space_group": "F-43m", "property": "magnetic ground state among collinear orders", "method": {"name": "r²SCAN", "program": "dft", "known_error": "On metals of V to Ni other than oxides and halides in our tests, it told rightly whether a magnet has a net moment or is an antiferromagnet in 82 of 96, made strong magnets' net moments 14% too large on average, and gave moments to 13 of 22 that have no magnetic order. Its competing phases and elements may have used any of our builds. Put on one zero, their energies agreed within 0.13 meV per atom in nine of ten, but about one magnetic run in fifty ended in another state."}, "notes": ["The moments are spins alone, and a site's is that within a sphere whose radius is about 0.4 of its atom's shortest bond.", "The values with spin–orbit coupling rest on a further run, with no atom moved and the spins started along c. All the others leave it out.", "r²SCAN puts the magnetic metals Cr, Fe and Co too low in energy beside many of their compounds, so one that has been made can seem unstable, most of all where that element is among its competing phases.", "Plain r²SCAN's moments in the antiferromagnetic metals that we tested were about right where the measured ones are large, but 1 to 2 μB too high where those are about 2 μB or less. Plain r²SCAN also gives moments, small or large, to many metals that have no magnetic order."], "caution": "Some of these results are doubtful; see the notes after them.", "values": {"magnetic_order": "antiferromagnetic", "kind_of_order_is_decided_in_this_method": true, "net_moment_μB_per_formula_unit": 0.0, "site_moments_μB": {"Mn": [0.58, -0.58], "Co": [1.26, -1.26]}, "with_spin_orbit": {"sizes_of_spin_moments_μB": {"Mn": 0.6, "Co": 1.26}}, "without_it_on_the_same_k_points": {"sizes_of_spin_moments_μB": {"Mn": 0.6, "Co": 1.26}}, "list_of_orders": [{"order": "the ground state's order (spins opposed in 1/3 of the Co–Mn pairs at 3.16 Å and 2/3 of the Co–Co pairs at 4.47 Å)", "energy_meV_per_magnetic_atom": -33}, {"order": "spins opposed in 2/3 of the Co–Co pairs at 4.47 Å (no moment on Mn)", "energy_meV_per_magnetic_atom": -2.6}, {"order": "parallel spins (0.1 μB on Mn)", "energy_meV_per_magnetic_atom": 0}]}, "structure": {"cell": {"a": 6.33}, "sites": [["Hf", "4a", 0, 0, 0], ["Zr", "4b", 0.5, 0.5, 0.5], ["Mn", "4c", 0.25, 0.25, 0.25], ["Co", "4d", 0.75, 0.75, 0.75]], "relaxed_in": "r²SCAN", "starting_structure": "a calculated one from the Alexandria database"}, "ground_state": {"method": "r²SCAN", "program": "dft", "energy_above_hull_meV_per_atom": 129}, "notes_on_the_results": {"notes": ["By their coarse meshes of k-points, the list's energies can be several meV off.", "Spins are opposed in 1/3 of the Co–Mn pairs at 3.16 Å and in 2/3 of the Co–Co pairs at 4.48 Å. The spins form alternating (100) layers, 3.2 Å apart.", "This is the lowest state found from 11 collinear starts. The list's distances and energies, per Mn or Co atom, are from rougher runs with fewer k-points, on the structure relaxed from parallel spins. With the two compared states relaxed and with the full k-points, this state lies 34 meV per Mn or Co atom below parallel spins. The list leaves out further states, from +44 up.", "In its magnetic order, a distortion strains the crystal by up to 0.2%, which is averaged out in the structure that is given."]}}